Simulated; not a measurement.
{"formula": "SmTe", "space_group": "Fm-3m", "property": "the elastic constants, and the bulk, shear and Young's moduli, in a hybrid", "method": {"name": "small strains in a hybrid, starting from the crystal as relaxed in B3LYP", "program": "dft", "run_in": "B3LYP", "as_run": ["The DFT code strained the relaxed crystal in B3LYP. Its stresses aren't corrected for its coarse k-mesh, since r²SCAN may not hold this insulator's state."], "in_general": "The crystal is strained slightly along each independent direction, in the hybrid that relaxed it and its own magnetic order. Each cell's atoms are relaxed on a coarse k-mesh, and r²SCAN's change of stress on a fine one corrects for that, except in a magnetic or correlated insulator, or where a strain nearly closes r²SCAN's gap. The moduli are Hill's means at 0 K. The DFT code relaxes the crystal and each strained cell's atoms, and gives the stresses. Our own scripts combine them and fit the constants.", "caveats": ["Its ground states have the 4f electrons of Sm in the valence, without multiplets, so a moment is a spin moment alone. The real Sm²⁺ ion has no moment in its ground state, since its orbital moment cancels its spin. So the magnetic order here isn't real, though in our tests with r²SCAN+U it moved the gap by 0.5 eV."]}, "caution": "Some of these results are doubtful; see the notes after them.", "structure": {"cell": {"a": 6.758}, "sites": [["Sm", "4a", 0, 0, 0], ["Te", "4b", 0.5, 0.5, 0.5]], "relaxed_in": "B3LYP", "starting_structure": "a measured one from the Crystallography Open Database"}, "values": {"bulk_modulus_in_GPa": 31, "shear_modulus_in_GPa": 22, "Young's_modulus_in_GPa": 53}, "notes_on_the_results": {"notes": ["The DFT code strained the relaxed crystal in B3LYP. Its stresses aren't corrected for its coarse k-mesh, since r²SCAN may not hold this insulator's state.", "Elastic constants in GPa (atoms relaxed under strains of about 1%): C₁₁ = 73.4, C₁₂ = 9.9, C₄₄ = 16.6.", "A polycrystal, by Hill's mean: bulk modulus 31.1 GPa, shear modulus 21.6 GPa, Young's modulus 52.6 GPa, Poisson's ratio 0.22."]}, "run_times": {"this_calculation": ["B3LYP relaxation in a fixed cell for the elastic constants, 3 runs (2 atoms, 8×8×8 k-mesh, spin-polarised, 1 step): 84 s to 5.2 min each on 16 vCPUs, summing to 8.3 min."]}}